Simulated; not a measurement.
{"fragment": "Rh(acac)(CO)2", "formula": "RhC7H7O4", "covered_by": "CH3*, 10 in the cell, or 5.6 a nm²", "abbreviations": {"acac": "acetylacetonate, C5H7O2"}, "face": "Rh(211)", "about": "Part of a network of reactions for the thermal atomic layer deposition of Rh on itself. The slab was cut from the crystal at rev-vdW-DF2's lattice (a = 3.811 Å), and is 8.4 Å thick, with its lowest 50% of atoms held. It has (111) terraces three atoms wide, between (100) steps. In rev-vdW-DF2's tests of this slab with Cl, CO and an adatom, a finer k-mesh than the energies' moved an energy of adsorption by up to 0.02 eV (1.3%), a wider cell (where the site was the same) by 0.006 eV (0.4%), and more held layers by 0.03 eV (1.7%), where the percentages are of those energies' mean size. The clean slab has no moment in rev-vdW-DF2, but r²SCAN+rVV10 has a magnetic state that is 2 meV an atom lower, which isn't used.", "method": "Plane-wave PAW DFT in our DFT code. rev-vdW-DF2 made the structures and vibrations, from starts that learned potentials proposed, and r²SCAN+rVV10, optB88-vdW and RPBE are single points on those structures. optB88-vdW is close kin to rev-vdW-DF2, so their agreement shows little. RPBE has no dispersion, so it binds large fragments too weakly, to the slab and to each other. A star marks what is adsorbed. Energies are electronic, with no zero-point energy unless they say so. PET-MAD ran with D3 dispersion. The slab is Rh120, with its lowest 60 atoms held, in a cell of 1.78 nm² by 25 Å, with a dipole correction. Its k-mesh is 2×2 shifted for structures and 2×2 shifted for energies, which are extrapolated from a Gaussian smearing of 0.2 eV. Each energy had a search for lower electronic states. rev-vdW-DF2's also tested for a magnet, and the other methods have spin only where it found one. In a bond or a structure the slab's atoms are marked (s) and the layer's (l), and z is from the slab's highest atom under the layer alone. Atoms count as bonded within 1.22 times the sum of their covalent radii plus 0.1 Å, and hollows of different stacking aren't told apart. Wavenumbers are with the slab held still, so by the reduced mass the stretch of a bond to one of its atoms is too low, by up to about half where that atom is much the lighter. The layer is held still too, so the stretch of a heavy atom's bond to one of its light atoms can be several times too low. The layer's copies are spectators, and whatever the equation names is added to them. Every structure has that same count, which stay whole on the slab but are arranged anew, and its energy is taken against the layer alone, as its own search arranged it, which needn't be the lowest way. What is added can squeeze the spectators into the rest of a small cell, which can cost more than on a wide face at this coverage. Only a metal atom that is added, bare or in a complex, may bond to spectators, and not if one of its ligands is their like. Any other bond to one counts as another species, and so as another step. Whether such a layer would form, or last at a process's temperature, isn't tested here.", "the_layer_alone_in_rev-vdW-DF2": {"copies_by_their_bonds": {"C to 1 Rh": 6, "C to 2 Rh; H to 1 Rh": 4}}, "known_errors": ["Against 9 binding energies of H, O and small molecules on Ru, Rh and Ir, derived from measurements, the mean absolute error was 0.33 eV (29% of the mean size) in rev-vdW-DF2, 0.49 (43%) in r²SCAN+rVV10, 0.33 (29%) in optB88-vdW and 0.29 (25%) in RPBE. In rev-vdW-DF2, all of them were too strong. RPBE's error is mostly that of NH₃ and two alkanes, which it binds too weakly or not at all. In rev-vdW-DF2, 7 differences between them of over 0.2 eV (0.61 on average) were 25% off, and 100% had the right sign. So rev-vdW-DF2 missed our pass mark (0.2 eV and 25%, with differences under 50% off and 85% right in sign). Trends between faces are barely tested. No measured case had a halogen, a precursor or a large ligand, or was on Mo or a compound.", "In all 26 whole reactions that were checked against tabulated enthalpies (of metal halides, carbonyls and RuO₄), all four methods put the way from the gaseous precursor to the film too far uphill, by a mean 1.6 to 1.9 eV a molecule (47% to 57% of the mean size). Their spread doesn't show this error, and how it's shared among the steps is unknown.", "That check is of clean faces. Among spectators only two values were checked, water's binding among O on Ru and CO's barrier to burning among O on Rh (with 0.44 of a layer, against the measured 0.5), and the mean absolute error was 0.18 eV (20% of the mean size) in rev-vdW-DF2, 0.33 (37%) in r²SCAN+rVV10, 0.18 (21%) in optB88-vdW and 0.27 (30%) in RPBE. These are too few for a pass.", "A lower arrangement may exist. A fragment that is no step's reactant has seldom had such a start.", "Of 161 random states and tops on covered faces, a search twice as long from another seed found one lower by over 0.1 eV for 29 (18%), by 1.12 eV at most, and only a higher one for 25. It found one for 1 of the 2 that had none.", "In 14 random cases with no spin in the narrower cells, VASP's r²SCAN+rVV10 gave the saddles' heights over their two ends within 0.008 eV of this program's on average (1.0% of their mean size), and 0.04 eV at worst."], "search": "The learned potential PET-MAD relaxed 56 starts, and then 32 changes to the lowest. The starts brought the free molecule down onto the layer or into a hole in it, or took its poses from the clean face, so a lower form may lie behind a barrier. Another learned potential relaxed the lowest again. DFT relaxed 4 of the proposed structures.", "reaction": "Rh(acac)(CO)2(g) → Rh(acac)(CO)2*", "its_energy_eV": {"covered": {"rev-vdW-DF2": -2.34, "r²SCAN+rVV10": -2.97, "optB88-vdW": -2.33, "RPBE": 1.2, "range": "4.17 eV, 189% of their mean size (0.64 eV without RPBE)", "signs": "differ, but only by RPBE's"}, "clean": {"rev-vdW-DF2": -4.12, "r²SCAN+rVV10": -4.77, "optB88-vdW": -4.07, "RPBE": -1.68}}, "rise_from_the_clean_face_eV": {"rev-vdW-DF2": 1.78, "r²SCAN+rVV10": 1.8, "optB88-vdW": 1.75, "RPBE": 2.89, "range": "1.14 eV, 55% of their mean size (0.05 eV without RPBE)", "signs": "agree"}, "entrance": "PET-MAD pressed the molecule through the layer onto the slab and lifted it off in several ways, and DFT relaxed only the highest point of the lowest one or two, with the height of its centre held and springs that keep its bonds from stretching far, which can raise it. A point whose layer then moved by over 0.8 Å is passed over, so the easiest way in may be lower. It lay 4.1 Å from the slab, and at -0.50 eV against the free molecule in rev-vdW-DF2. So no clear barrier over the gas was seen, but the potential may hide one further in. The layer moved by up to 0.5 Å in that relaxation, so a point further in may lie higher.", "in_rev-vdW-DF2": {"bonded": "Rh to 5 Rh; C to 1 Rh (×4); O to 1 Rh", "bonded_on_the_clean_face": "Rh to 5 Rh; C to 1 Rh (×4); O to 1 Rh", "bonds_to_the_slab_Å": {"Rh1–Rh(s)": [2.67, 2.7, 2.71, 2.79, 2.83], "C8–Rh(s)": [2.19], "C10–Rh(s)": [2.3], "O15–Rh(s)": [2.01], "C16–Rh(s)": [2.0], "C18–Rh(s)": [1.97]}, "own_bonds_Å": {"C2–C6": 1.5, "Rh1–O7": 2.2, "C6–O7": 1.25, "C6–C8": 1.46, "C8–C10": 1.45, "C10–C11": 1.51, "C10–O15": 1.32, "Rh1–C16": 1.99, "C16–O17": 1.18, "Rh1–C18": 1.99, "C18–O19": 1.19}, "bader_charge_e": -0.74, "bader_charges_e": {"Rh1": 0.38, "C2": -0.01, "C6": 0.86, "O7": -1.12, "C8": -0.12, "C10": 0.63, "C11": 0.02, "O15": -1.03, "C16": 0.83, "O17": -1.09, "C18": 0.8, "O19": -1.11}, "work_function_eV": {"the_layer_alone": 4.57, "with_it": 4.68}, "wavenumbers_cm-1": "64 73 83 92 96 102 113 123 128 136 149 163 205 225 233 238 261 314 340 369 380 386 406 410 436 464 486 533 575 623 817 878 904 969 987 992 1008 1155 1185 1278 1337 1340 1375 1406 1408 1418 1427 1516 1749 1794 2917 2937 2976 3004 3033 3042 3058", "to_the_nearest_spectators_Å": ["O7–H(l) 2.13", "H9–H(l) 2.36", "H13–H(l) 2.46"], "structure_Å": "Rh1 0.00 0.00 0.89; C2 2.39 -1.44 3.71; H3 3.10 -2.26 3.79; H4 1.36 -1.82 3.60; H5 2.43 -0.87 4.66; C6 2.73 -0.48 2.60; O7 1.84 0.23 2.08; C8 4.14 -0.37 2.23; H9 4.77 -1.13 2.69; C10 4.84 0.89 2.02; C11 6.30 0.95 2.36; H12 6.41 1.43 3.35; H13 6.83 1.58 1.62; H14 6.76 -0.04 2.39; O15 4.21 2.05 1.96; C16 -1.39 1.11 1.79; O17 -1.45 1.46 2.91; C18 -0.79 -1.66 1.65; O19 -0.66 -2.26 2.66; Rh(s) -0.32 1.51 -1.44; Rh(s) 0.20 -1.16 -1.51; Rh(s) 2.08 0.62 -0.74; Rh(s) -2.54 1.01 0.15; Rh(s) -1.91 -1.71 0.02; Rh(s) 4.50 -0.29 0.07; Rh(s) 3.96 2.36 -0.02; H(l) 1.65 2.33 1.85; H(l) 5.51 -3.21 1.84; H(l) 7.94 3.76 1.90"}, "doubts": ["Some of these results are doubtful; see the notes after them."], "notes_on_the_results": {"doubts": ["In rev-vdW-DF2 1 of 4 starts of Rh(acac)(CO)2* on the clean face didn't stay as they were. The lowest of those became Rh(CO)2* + acac*, 0.12 eV above the given state, which may be short-lived."]}, "run_times": ["a search for a fragment's layers with the learned potential PET-MAD (240 atoms): 11,881 s on 16 vCPUs (Intel Xeon).", "anneals by molecular dynamics, and relaxations with a learned potential, and not DFT (160 atoms): 40 s on one shared H100.", "relaxations with a learned potential, and not DFT, 2 runs (160 to 179 atoms): 2 to 4 s each on one shared H100.", "rev-vdW-DF2 relaxation of a slab in our DFT code, 8 runs (160 to 179 atoms): 486 to 2,025 s each on 16 vCPUs (AMD EPYC, Intel Xeon).", "rev-vdW-DF2 single point on a slab in our DFT code, with a search for lower electronic states, 6 runs (160 to 179 atoms): 247 to 825 s each on 16 vCPUs (AMD EPYC, Intel Xeon).", "a search for a fragment's poses with the learned potential PET-MAD (139 atoms): 3,002 s on 16 vCPUs (Intel Xeon).", "a search for a fragment's poses among spectators with the learned potential PET-MAD (179 atoms): 2,670 s on 16 vCPUs (AMD EPYC).", "r²SCAN+rVV10 single point on a slab in our DFT code, with a search for lower electronic states, 4 runs (160 to 179 atoms): 283 to 730 s each on 16 vCPUs (AMD EPYC, Intel Xeon).", "optB88-vdW single point on a slab in our DFT code, with a search for lower electronic states, 4 runs (160 to 179 atoms): 97 to 377 s each on 16 vCPUs (AMD EPYC, Intel Xeon).", "RPBE single point on a slab in our DFT code, with a search for lower electronic states, 4 runs (160 to 179 atoms): 111 to 133 s each on 16 vCPUs (AMD EPYC, Intel Xeon).", "rev-vdW-DF2 force constants of an adsorbate by finite differences in our DFT code, 4 runs (179 atoms): 2,061 to 2,111 s each on 16 vCPUs (Intel Xeon).", "rev-vdW-DF2 relaxation with a molecule's height held in our DFT code, with the learned potential PET-MAD choosing the steps (179 atoms): 853 s on 16 vCPUs (AMD EPYC)."]}